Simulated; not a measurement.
{"formula": "Sr2YbReO6", "space_group": "Fm-3m", "property": "surface energy and work function", "of": {"face": "(3 1 1)", "terminations": ["SrO (out of SrO2), with O at 0.13 Å beneath it as cut", "O (out of SrO2), with Re at 0.58 Å beneath it as cut"]}, "method": {"name": "r²SCAN on a slab", "program": "dft", "known_error": "In our r²SCAN tests on four faces of Fe and Ni, work functions were 0.25 to 1.0 eV too low, and Fe's mean surface energy matched measurement; other magnets' are untested."}, "notes": ["The slab was started in the crystal's magnetic order, and no other was tried at the face.", "Its f electrons can settle in other orbitals than the crystal's, which isn't checked directly. In our tests that moved a metal's surface energy by about 0.1 J/m², and made an oxide's far too high.", "The surface stress is rough: in our test on one face of a metal, it went from 0.8 to 1.9 N/m with the mesh and the thickness.", "The moments are sizes, for each element's outermost atoms, however deep those lie. Each is within a sphere whose radius is about 0.4 of its atom's shortest bond, so a change in that bond at the face changes the value by that alone.", "The cut shares one plane's atoms unevenly between the two sides, and a face that ends in a whole plane can have very different values.", "The cut breaks 25.0 Sr–O (2.90 to 2.91 Å), 5.4 Yb–O (2.18 Å) and 3.6 Re–O (1.93 to 1.95 Å) bonds per nm², for the two new faces together.", "The slab's two sides differ, so its energy and stress are their means, and any pair of numbers is in the order of the terminations.", "The slab is bare and stoichiometric. A learned potential (PET-OMat) chose its cut and starting positions, from which r²SCAN relaxed it, with its middle held. A reconstruction may have been missed, and no other thickness was tried.", "The values leave out spin–orbit coupling.", "The remaining notes are on the crystal's structure and ground state.", "A real form can lie above another if it is made at high pressure or temperature. DFT can also misrank two forms, as r²SCAN puts rutile above anatase, and hcp Co above bcc.", "r²SCAN binds trivalent Yb too weakly, by about 0.6 eV for each Yb atom beyond its usual error, and divalent YbCl₂ by 0.4, in our tests against measurement. It also puts Yb's filled 4f levels too high, which narrows the gap of a compound of divalent Yb or closes it.", "r²SCAN can give a metal moments that are too large, or that the real one lacks, and can choose the wrong order."], "caution": "Some of these results are doubtful; see the notes after them.", "structure": {"cell": {"a": 8.214}, "sites": [["Sr", "8c", 0.25, 0.25, 0.25], ["Yb", "4a", 0, 0, 0], ["Re", "4b", 0.5, 0.5, 0.5], ["O", "24e", 0.2645, 0, 0]], "relaxed_in": "r²SCAN", "starting_structure": "a calculated one from the Materials Project", "slab": {"atoms": 50, "thickness_A": 12.4, "surface_cell": {"a": 5.81, "b": 10.05, "gamma": 73.4}}}, "values": {"mean_surface_energy_J_per_m2": 1.15, "work_function_eV": [2.52, 3.55], "mean_tensile_surface_stress_averaged_over_directions_N_per_m": 0.9, "outer_atoms_move_out_from_slab_middle_A": [{"O": -0.37, "Sr": -0.33}, {"O": -0.01}], "moment_within_spheres_of_topmost_atoms_μB": [{"Yb": 0.59, "Re": 0.56}, {"Yb": 0.46, "Re": 0.02}], "their_moment_within_spheres_in_the_crystal_μB": [{"Yb": 0.65, "Re": 0.76}, {"Yb": 0.65, "Re": 0.76}]}, "ground_state": {"method": "r²SCAN", "program": "dft", "energy_above_hull_meV_per_atom": 42, "magnetic_order": "ferrimagnetic", "kind_of_order_is_decided_in_this_method": false}, "notes_on_the_results": {"notes": ["Relaxed in a learned potential, the crystal itself gains a little by distorting, which may have lowered this surface energy by up to 0.11 J/m².", "The final run, on a finer mesh than the relaxation's, leaves forces of up to 0.10 eV/Å, so the moves are rough.", "Another cut of this face gives 1.3 J/m², as the mean of its two sides.", "Another cut of this face gives 1.18 J/m², as the mean of its two sides.", "The remaining notes are on the crystal's structure and ground state.", "The crystal lies 42 meV per atom above another structure of this formula, one built by analogy with a form of Sr₂CaReO₆, in space group P2_1/c.", "The magnetic order is undecided, since the lowest states are too close to rank with confidence.", "A distortion to a lower symmetry strains the crystal by up to 0.2%, which is averaged out in the structure that is given.", "With an open 4f shell on Yb, the crystal may really have a gap: in our tests r²SCAN left none in NaYbS₂, to which HSE06 gave 2.2 eV.", "The ground state leaves out spin–orbit coupling, which is strong on Re, and can change or remove the moments, and with them the order and any gap."]}, "run_times": {"this_property": ["The learned potential PET-OMat, first guess at the structure, which DFT may not use (10 atoms): 12 s on 4 vCPUs (AMD EPYC).", "The learned potential PET-OMat, screening and relaxations of candidate slabs, 4 runs (at most 96 atoms): from 88 s (1 face) to 7.3 min (7 faces) on 16 vCPUs (AMD EPYC), summing to 16 min.", "r²SCAN relaxation in a fixed cell, 6 runs (spin-polarised, cell with vacuum): from 2.0 min (30 atoms, 49 k-points, 10 steps) to 13 min (50 atoms, 28 k-points, 11 steps) on 16 vCPUs, summing to 48 min.", "r²SCAN single point, 10 runs (spin-polarised): from 67 s (10 atoms, 1,400 k-points) to 5.9 min (60 atoms, 60 k-points, cell with vacuum) on 16 vCPUs, summing to 32 min.", "Together these used 25 vCPU-hours.", "These runs were for 6 cuts of its faces together."]}}